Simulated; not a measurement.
{"title": "HF replacing Br on (*N)₂(*NH)SiBr, on β-Si₃N₄(0001) with 6.0 NH₂ and 6.0 NH per nm²", "sort": "exchange of an end group", "process": "chemical etching, by neutral molecules or atoms in a vacuum, with no ions, light or solvent", "equation": "(*N)₂(*NH)SiBr + HF(g) → (*N)₂(*NH)SiF + HBr(g)", "notation": "A star marks an atom that is bound to the rest of the solid, a dot a dangling bond, and (g) one molecule or atom in the gas.", "surface": "β-Si₃N₄(0001) with 6.0 NH₂ and 6.0 NH per nm². On the reacting Si atom, Br took the place of NH₂.", "molecules": ["HF, hydrogen fluoride"], "series": [{"series": "A molecule breaks one of a surface atom's bonds (the proton's relay: none; the surface: β-Si₃N₄(0001) with 6.0 NH₂ and 6.0 NH per nm²; the site: 1; the bond: to Br; the atom's end groups: Br; the atom's bonds to the solid: 3)", "what_changes": "the etchant", "here": "HF"}, {"series": "A molecule breaks one of a surface atom's bonds (the etchant: HF; the surface: β-Si₃N₄(0001) with 6.0 NH₂ and 6.0 NH per nm²; the site: 1; the bond: to Br; the atom's end groups: Br; the atom's bonds to the solid: 3)", "what_changes": "the proton's relay", "here": "none"}, {"series": "A molecule breaks one of a surface atom's bonds (the etchant: HF; the proton's relay: none; the surface: β-Si₃N₄(0001) with 6.0 NH₂ and 6.0 NH per nm²; the site: 1; the atom's bonds to the solid: 3; the kind of bond: an end group's)", "what_changes": "the atom's end groups", "here": "Br, bond to Br"}, {"series": "A molecule breaks one of a surface atom's bonds (the etchant: HF; the proton's relay: none; the atom's end groups: Br; the atom's bonds to the solid: 3; the kind of bond: an end group's)", "what_changes": "the surface and its site", "here": "β-Si₃N₄(0001) with 6.0 NH₂ and 6.0 NH per nm²; site 1; (*N)₂(*NH)SiBr; bond to Br"}], "method": {"slab": "The slab was cut from the bulk crystal, with five atomic planes. Its lowest layers are held at the bulk's places, and their cut bonds are capped with H. Its top was annealed with the learned potential PET-MAD-S 1.6, and r²SCAN+rVV10 then chose among several forms. For this record DFT relaxed all but the 60 held atoms of the slab's 157 (Si₄₅N₆₈H₄₃Br), in a periodic cell of 13.16 by 13.16 Å at 120° (1.50 nm²) that is 25 Å high. The cell's sides and the held atoms' places were set beforehand, with our DFT code, another plane-wave PAW code.", "dft": "Plane-wave PAW DFT in VASP 6.6.1, with a cutoff of 500 eV, the Γ point alone, Gaussian smearing of 0.01 eV and a dipole correction. Each gas is one molecule in a box, at the same cutoff. The PAW datasets are VASP's Br_GW, F_GW_new, H_GW, N_GW_new and Si, whose projectors are applied in real space on slabs. Structures were converged on r²SCAN+rVV10's own forces, to 0.03 eV/Å unless a doubt says otherwise, by our optimiser, in which a learned potential only chooses the next point. Each energy is then a single point from a fresh start, with its total moment held at a whole number. Where a closed shell on a slab had orbitals that polarise easily, or a narrow gap, a start with opposed moments was tried too, and a triplet if that won, if the gap was narrow or, in r²SCAN+rVV10, if one atom had filled and empty levels close together. A molecule with a small gap was tried at other total moments. Other methods began from r²SCAN+rVV10's moments, and on a slab kept an open shell's total. The lowest state is given, and that search can miss a lower one. The values in HSE06-D3(BJ), rev-vdW-DF2 and RPBE are such single points on r²SCAN+rVV10's structures, and not those methods' own minima or saddles. RPBE has no dispersion term, so can put a state that dispersion binds, as it does a large adsorbed molecule, far too high. Short launches in RPBE start each run, seed its spins, and print the charges of r²SCAN+rVV10's orbitals, which they then hold still. Their energies and forces, of which VASP can warn, aren't used. HSE06's exact exchange is on VASP's coarser grid (PRECFOCK = Fast), which by an estimate puts about 1% of such cases off by 0.02 to 0.05 eV, or over 10% of a small value.", "search": "Paths were searched with the potential PET-MAD (PET-MAD-S 1.6, learned from r²SCAN without spin), with D3(BJ) added. From 1 choice of reacting atoms it relaxed 152 poses with the bonds half made, tried to climb from 2 of them to saddles, and drove the bonds from 16 other starts, and found 8 paths, repeats included. 2 of the lowest paths were then tried in DFT. The record gives one that runs downhill from the gas if there is one, and otherwise the lowest, preferring those without side reactions. Each saddle has a negative curvature in DFT, and was followed down on both sides. A lower path, or another reaction altogether, may exist. Any barrier between the gas and the path's start wasn't searched for in DFT. Beside those counts, a second search from 23 new starts, with another learned potential, offered DFT two further paths. The path that is given came from it. The lowest product was also sought by a second search, from new starts. Adsorbed forms were then sought again, by 114 relaxations on PET-MAD, this time also keeping those in which a proton passes to a base. Some began on the nearby NH₂ groups, which was only tried for hydrogen halides. DFT relaxed 1 of the new forms, which gave the adsorbed complex.", "clusters": "A value “on a cluster” is the slab's in HSE06-D3(BJ), plus the named method's less HSE06-D3(BJ)'s on H7BrFN3Si, which is cut from each structure around the reacting atoms, with H on its 5 cut bonds. A gas is its own cluster. Those runs are PySCF's, all-electron and scalar-relativistic (X2C), with density fitting and no counterpoise correction. The functionals are in x2c-TZVPPall with added diffuse functions, and the VV10 and rVV10 terms are evaluated on densities that were converged without them. CCSD(T) is on restricted Hartree–Fock orbitals in x2c-TZVPPall, with a frozen core, and without the empty natural orbitals that MP2 and HSE06 hardly fill. MP2 adds those orbitals and the step to x2c-QZVPPall with diffuse functions, without extrapolating. Whatever the cluster leaves out, such as most of a molecule's binding by dispersion, stays the hybrid's. As a test of the cut, the change from r²SCAN+rVV10 to HSE06-D3(BJ) in the barrier differs by 0.03 eV between cluster and slab, or 2% of that value. In six steps of deposition, ωB97M-V's values on a cluster lay a mean 0.07 eV (6%) from its values on the whole slab in our DFT code, mostly binding more, and 0.19 eV (25%) for one adsorption.", "zero_point_terms": "They are harmonic, from the vibrations of 8 atoms at and around the reacting bonds, with all the others held. DFT's are from central differences of 0.03 Å, which soften the turning of an X–H, so that a free H₂'s or HF's reads up to about 200i cm⁻¹. "}, "known_errors": ["Where 17 saddles from the same search were set against experiments, mostly for small molecules on silicon and metals, r²SCAN+rVV10's energy from the gas was off by 0.38 eV on average (70% of their mean size), and too low in 16. Against seven measured activation energies of eliminations from silanes, halodisilanes and germanes in the gas, r²SCAN+rVV10 with zero-point terms was off by 0.18 eV on average (8%), and missed our mark on the changes between like reactions (0.28 eV off, or about 100% of their mean size). On those molecules ωB97M-V (7%) and CCSD(T) (5%) met our marks. The highest step of one atom's removal didn't predict the measured activation energies of eight whole etches of Si and SiO₂, and missed our mark. Three of those, all by halogens or their atoms, had a stage for which no path to a stable product was found, and the other five were off by 0.8 eV on average (about 80%). These checks, and any counts of repeated searches, are from calculations in our DFT code, another code. The quickest 26 of 28 steps that were searched afresh in both codes had the same sort of outcome, though in one a search found only a part of the path. Their r²SCAN+rVV10 barriers and other energies differed by a mean 0.018 eV (under 2%), and by at most 0.05 eV but for two reaction energies (0.13 and 0.28 eV), whose searches probably found different products. The other 2 weren't compared.", "In a random 44 steps with a whole barrier, a harder search from another seed moved that by a mean 0.04 eV (3%), and lowered no highest saddle by over 0.05 eV, but in two it found only a barrier 0.3 or 0.5 eV (5 or 48%) higher. Of eight with a partial or stray path, it lowered one by 1.05 eV (75% of those barriers' mean). Of 11 with no barrier, it gave a saddle in one. ", "Energies are electronic ones, extrapolated to no smearing, with no zero-point, thermal or entropy terms and no spin–orbit coupling. They hold for this slab and coverage, and the slab's size wasn't varied for this case.", "A lower adsorbed form may still lie nearby. "], "doubts": ["The crystal's own narrow channels run straight through the slab, to its held back."], "reacting_bonds": {"mechanism_searched": "The reacting Si atom gains F, and the Br atom from which it parts gains H.", "site_and_mechanism": "directly", "bonds_to_form": ["Si85–F158", "Br157–H159"], "bonds_to_break": ["F158–H159", "Si85–Br157"]}, "outcome": "One saddle was found on the path.", "values": [{"quantity": "barrier", "definition": "The energy of the saddle less that of the adsorbed complex. The path itself starts 0.30 eV above the latter, and no barrier between those two was calculated.", "eV": {"r²SCAN+rVV10": 1.56, "CCSD(T) on a cluster": 1.89, "HSE06-D3(BJ)": 1.68, "rev-vdW-DF2": 1.49, "RPBE": 1.34, "ωB97M-V on a cluster": 1.72}, "agreement": "The slab's 3 methods with dispersion span 0.19 eV, or 12% of r²SCAN+rVV10's value.", "zero_point_term_to_add_eV": {"r²SCAN+rVV10": -0.02}}, {"quantity": "saddle's energy from the gas", "definition": "The energy of the saddle less that of the reactants apart. It's negative where the saddle lies below the gas's level.", "eV": {"r²SCAN+rVV10": 0.74, "CCSD(T) on a cluster": 1.14, "HSE06-D3(BJ)": 0.92, "rev-vdW-DF2": 0.72, "RPBE": 0.87, "ωB97M-V on a cluster": 0.95}, "agreement": "The slab's 3 methods with dispersion agree on the sign, and span 0.20 eV, or 27% of r²SCAN+rVV10's value. RPBE, without dispersion, has the same sign as r²SCAN+rVV10.", "zero_point_term_to_add_eV": {"r²SCAN+rVV10": 0.03}}, {"quantity": "reverse barrier", "definition": "The energy of the saddle less that of the path's end.", "eV": {"r²SCAN+rVV10": 1.72, "CCSD(T) on a cluster": 2.02, "HSE06-D3(BJ)": 1.7, "rev-vdW-DF2": 1.56, "RPBE": 1.65, "ωB97M-V on a cluster": 1.81}, "agreement": "The slab's 3 methods with dispersion span 0.16 eV, or 9% of r²SCAN+rVV10's value.", "zero_point_term_to_add_eV": {"r²SCAN+rVV10": 0.02}}, {"quantity": "adsorption energy", "definition": "The energy of the adsorbed complex less that of the reactants apart. It's negative where the gas binds, before it reacts. Only places near the reacting sites were searched.", "eV": {"r²SCAN+rVV10": -0.82, "CCSD(T) on a cluster": -0.75, "HSE06-D3(BJ)": -0.76, "rev-vdW-DF2": -0.77, "RPBE": -0.47, "ωB97M-V on a cluster": -0.77}, "agreement": "The slab's 3 methods with dispersion agree on the sign, and span 0.06 eV, or 7% of r²SCAN+rVV10's value. RPBE, without dispersion, has the same sign as r²SCAN+rVV10.", "zero_point_term_to_add_eV": {"r²SCAN+rVV10": 0.05}}, {"quantity": "reaction energy", "definition": "The energy of the products apart less that of the reactants apart. It's negative where the step releases energy. The surface after was relaxed from this path's end, and may not be in its lowest form.", "eV": {"r²SCAN+rVV10": -0.62, "CCSD(T) on a cluster": -0.52, "HSE06-D3(BJ)": -0.39, "rev-vdW-DF2": -0.52, "RPBE": -0.74, "ωB97M-V on a cluster": -0.49}, "agreement": "The slab's 3 methods with dispersion agree on the sign, and span 0.23 eV, or 37% of r²SCAN+rVV10's value. RPBE, without dispersion, has the same sign as r²SCAN+rVV10.", "zero_point_term_to_add_eV": {"r²SCAN+rVV10": -0.03}}, {"quantity": "reaction energy before anything leaves", "definition": "The energy of the path's end less that of the reactants apart.", "eV": {"r²SCAN+rVV10": -0.98, "CCSD(T) on a cluster": -0.89, "HSE06-D3(BJ)": -0.78, "rev-vdW-DF2": -0.85, "RPBE": -0.77, "ωB97M-V on a cluster": -0.86}, "agreement": "The slab's 3 methods with dispersion agree on the sign, and span 0.20 eV, or 20% of r²SCAN+rVV10's value. RPBE, without dispersion, has the same sign as r²SCAN+rVV10.", "zero_point_term_to_add_eV": {"r²SCAN+rVV10": 0.0}}, {"quantity": "desorption energy of what leaves", "definition": "The energy of the products apart less that of the path's end. It includes the surface's relaxation afterwards, and no barrier to it was searched for.", "eV": {"r²SCAN+rVV10": 0.36, "CCSD(T) on a cluster": 0.36, "HSE06-D3(BJ)": 0.39, "rev-vdW-DF2": 0.33, "RPBE": 0.03, "ωB97M-V on a cluster": 0.37}, "agreement": "The slab's 3 methods with dispersion agree on the sign, and span 0.06 eV, or 17% of r²SCAN+rVV10's value.", "zero_point_term_to_add_eV": {"r²SCAN+rVV10": -0.03}}], "rate_constants": {"about": "log₁₀ of rates in s⁻¹ over one saddle at one site, by harmonic transition-state theory. Each takes its method's energies, and r²SCAN+rVV10's quantum vibrations of the atoms that the zero-point terms cover, with those under 50 cm⁻¹ raised to that. The spread is that of the methods with dispersion. It isn't the whole error, since tunnelling, other paths, anharmonic motion and the other atoms' entropy are left out. None is given where a barrier is too low for the theory, or from a molecule that the method binds by under 3kT. They haven't been checked against measurements, and aren't rates of growth or etching.", "tables": [{"of": "From the gas over the saddle. It's for a free site and an ideal gas at 1 Torr, and holds while adsorbed molecules mostly desorb again. None is given where they would mostly fill the site.", "rates": [{"celsius": 250, "log10_per_second": {"r²SCAN+rVV10": -4.0, "CCSD(T) on a cluster": -7.8, "HSE06-D3(BJ)": -5.7, "rev-vdW-DF2": -3.7, "RPBE": -5.3, "ωB97M-V on a cluster": -5.9}, "spread_in_decades": 4.1}, {"celsius": 600, "log10_per_second": {"r²SCAN+rVV10": -1.0, "CCSD(T) on a cluster": -3.2, "HSE06-D3(BJ)": -2.0, "rev-vdW-DF2": -0.8, "RPBE": -1.7, "ωB97M-V on a cluster": -2.1}, "spread_in_decades": 2.4}]}, {"of": "From the adsorbed complex over the saddle. The molecule can desorb instead, so this doesn't rank gases by how readily they react.", "rates": [{"celsius": 25, "log10_per_second": {"r²SCAN+rVV10": -13.1, "CCSD(T) on a cluster": -18.6, "HSE06-D3(BJ)": -15.0, "rev-vdW-DF2": -11.8, "RPBE": -9.4, "ωB97M-V on a cluster": -15.7}, "spread_in_decades": 6.8}, {"celsius": 250, "log10_per_second": {"r²SCAN+rVV10": -1.6, "CCSD(T) on a cluster": -4.8, "HSE06-D3(BJ)": -2.7, "rev-vdW-DF2": -0.9, "RPBE": 0.5, "ωB97M-V on a cluster": -3.1}, "spread_in_decades": 3.9}, {"celsius": 600, "log10_per_second": {"r²SCAN+rVV10": 4.5, "CCSD(T) on a cluster": 2.6, "HSE06-D3(BJ)": 3.8, "rev-vdW-DF2": 4.9, "RPBE": 5.7, "ωB97M-V on a cluster": 3.6}, "spread_in_decades": 2.3}]}, {"of": "Backwards from the path's end over the saddle. The molecule can desorb instead, so this doesn't rank gases by how readily they react.", "rates": [{"celsius": 25, "log10_per_second": {"r²SCAN+rVV10": -16.9, "CCSD(T) on a cluster": -22.1, "HSE06-D3(BJ)": -16.6, "rev-vdW-DF2": -14.2, "RPBE": null, "ωB97M-V on a cluster": -18.4}, "spread_in_decades": 7.9}, {"celsius": 250, "log10_per_second": {"r²SCAN+rVV10": -4.2, "CCSD(T) on a cluster": -7.1, "HSE06-D3(BJ)": -4.0, "rev-vdW-DF2": -2.7, "RPBE": null, "ωB97M-V on a cluster": -5.0}, "spread_in_decades": 4.4}, {"celsius": 600, "log10_per_second": {"r²SCAN+rVV10": 2.6, "CCSD(T) on a cluster": 0.8, "HSE06-D3(BJ)": 2.7, "rev-vdW-DF2": 3.5, "RPBE": null, "ωB97M-V on a cluster": 2.0}, "spread_in_decades": 2.7}]}]}, "notes": ["A separate search over sites and conformers found no product of this equation alone that lies more than 0.05 eV below this path's."], "states": {"about": "All of these are r²SCAN+rVV10's, unless a key names another method. An atom's number is its place in the cell, and a bonded neighbour is any atom within about 1.3 times the sum of the covalent radii, which at a saddle can be a mere contact. Energies count from the surface before the step, with any arriving gas far away. An imaginary wavenumber is from DFT's curvature along a direction that the optimiser's model gave, so its size is roughly a lower limit. Stiff vibrations are the harmonic ones above 1300 cm⁻¹, of the atoms around the reacting bonds alone. A slab's gap and edges are those of the whole thin slab at its k-points, surface states and underside included, so they aren't the material's own. Where a molecule has no bound empty level, its LUMO is a state of its box. The dipole is the whole cell's, and is positive where its positive end is on top. Bader's charges are from VASP's smooth valence density, in basins that critic2 found, and in tests lay up to 0.23 e from those of our DFT code (about 6% of Si's, and 10% of H's). ", "in_order": [{"state": "the surface before the step", "is": "a minimum", "lengths_Å": {"Si85–Br157": 2.29}, "stiff_vibrations_per_cm": [3391], "bonded_neighbours_Å": {"Si85": "N99 1.69, N94 1.71, N79 1.72, Br157 2.29", "Br157": "Si85 2.29"}, "bader_charges_e": {"Si85": 3.0, "Br157": -0.74}, "gap_eV": {"r²SCAN+rVV10": 3.93, "HSE06-D3(BJ)": 4.42}, "band_edges_from_the_vacuum_eV": {"r²SCAN+rVV10": {"highest_filled": -4.57, "lowest_empty": -0.64}, "HSE06-D3(BJ)": {"highest_filled": -5.16, "lowest_empty": -0.74}}, "dipole_e_Å": 0.48}, {"state": "the arriving gas", "is": "a molecule of HF", "lengths_Å": {"F158–H159": 0.92}, "stiff_vibrations_per_cm": [4055], "bonded_neighbours_Å": {"F158": "H159 0.92", "H159": "F158 0.92"}, "bader_charges_e": {"F158": -0.77, "H159": 0.77}, "homo_lumo_gap_eV": {"r²SCAN+rVV10": 9.72, "HSE06-D3(BJ)": 10.73}}, {"state": "the adsorbed complex", "is": "a minimum off the path, the lowest that was found with the gas whole, which may lie at another site", "energy_eV": -0.82, "lengths_Å": {"F158–H159": 1.05, "H159–N150": 1.41, "F158–H131": 1.98}, "stiff_vibrations_per_cm": [1813, 3381], "bonded_neighbours_Å": {"H131": "N98 1.02", "N150": "H153 1.02, H156 1.03, Si93 1.77", "F158": "H159 1.05", "H159": "F158 1.05"}, "bader_charges_e": {"H131": 0.5, "N150": -1.62, "F158": -0.81, "H159": 0.68, "sum over the atoms from the gas": -0.14}, "gap_eV": {"r²SCAN+rVV10": 4.21, "HSE06-D3(BJ)": 4.72}, "dipole_e_Å": 0.12}, {"state": "the path's start", "is": "a minimum", "energy_eV": -0.52, "lengths_Å": {"Si85–F158": 4.0, "Br157–H159": 2.18, "F158–H159": 0.95, "Si85–Br157": 2.33}}, {"state": "the saddle", "is": "a saddle", "energy_eV": 0.74, "lengths_Å": {"Si85–F158": 2.73, "Br157–H159": 1.97, "F158–H159": 0.98, "Si85–Br157": 3.88}, "angles_deg": {"H159–F158–Si85": 95, "Br157–Si85–F158": 49, "F158–H159–Br157": 168, "Si85–Br157–H159": 49}, "stiff_vibrations_per_cm": [2814, 3419], "bonded_neighbours_Å": {"Si85": "N99 1.65, N94 1.66, N79 1.67", "Br157": "none", "F158": "H159 0.98", "H159": "F158 0.98"}, "bader_charges_e": {"Si85": 2.95, "Br157": -0.72, "F158": -0.82, "H159": 0.71}, "gap_eV": {"r²SCAN+rVV10": 2.83, "HSE06-D3(BJ)": 3.75}, "dipole_e_Å": -0.23}, {"state": "the path's end", "is": "a minimum", "energy_eV": -0.98, "lengths_Å": {"Si85–F158": 1.62, "Br157–H159": 1.43, "F158–H159": 1.93, "Si85–Br157": 4.89}, "stiff_vibrations_per_cm": [2496, 3370], "bonded_neighbours_Å": {"Si85": "F158 1.62, N99 1.69, N94 1.71, N79 1.71", "Br157": "H159 1.43", "F158": "Si85 1.62", "H159": "Br157 1.43"}, "bader_charges_e": {"Si85": 3.14, "Br157": -0.23, "F158": -0.87, "H159": 0.22}, "gap_eV": {"r²SCAN+rVV10": 3.92, "HSE06-D3(BJ)": 4.39}, "dipole_e_Å": 0.39}, {"state": "the surface after the step", "is": "a minimum", "lengths_Å": {"Si85–F158": 1.61}, "stiff_vibrations_per_cm": [3375], "bonded_neighbours_Å": {"Si85": "F158 1.61, N99 1.70, N94 1.71, N79 1.72", "F158": "Si85 1.61"}, "bader_charges_e": {"Si85": 3.15, "F158": -0.87}, "gap_eV": {"r²SCAN+rVV10": 3.85, "HSE06-D3(BJ)": 4.3}, "band_edges_from_the_vacuum_eV": {"r²SCAN+rVV10": {"highest_filled": -4.42, "lowest_empty": -0.57}, "HSE06-D3(BJ)": {"highest_filled": -5.04, "lowest_empty": -0.74}}, "dipole_e_Å": 0.6}, {"state": "the leaving gas", "is": "a molecule of HBr", "lengths_Å": {"Br157–H159": 1.42}, "stiff_vibrations_per_cm": [2646], "bonded_neighbours_Å": {"Br157": "H159 1.42", "H159": "Br157 1.42"}, "bader_charges_e": {"Br157": -0.13, "H159": 0.13}, "homo_lumo_gap_eV": {"r²SCAN+rVV10": 6.78, "HSE06-D3(BJ)": 7.31}}]}, "structures": {"about": "Positions in Å of the reacting groups and the atoms that hold them, with the vacuum along +z. The minima and saddles are r²SCAN+rVV10's. The slab is periodic in its plane, so two bonded atoms may be printed a cell apart.", "the path's start": "N79 1.96 1.38 11.56; Si85 1.52 2.27 12.96; N94 2.19 3.81 13.15; N99 -0.16 2.42 12.94; Br157 2.01 1.26 14.99; F158 2.21 4.00 16.49; H159 2.14 3.17 16.03", "the saddle": "N79 1.99 1.40 11.52; Si85 1.49 2.39 12.77; N94 2.21 3.82 13.20; N99 -0.16 2.40 12.92; Br157 3.47 0.64 15.62; F158 0.91 2.06 15.42; H159 1.74 1.57 15.62", "the path's end": "N79 1.97 1.38 11.54; Si85 1.54 2.24 12.95; N94 2.19 3.80 13.16; N99 -0.15 2.40 12.95; Br157 2.20 -0.62 16.86; F158 2.02 1.42 14.27; H159 2.01 0.03 15.60"}, "run_times": ["search for the step's paths with the learned potential PET-MAD and D3(BJ) (159 atoms): 5,469 s on 16 vCPUs (AMD EPYC).", "starts for a second search with the learned potential PET-MAD and D3(BJ) (159 atoms): 474 s on 8 vCPUs (AMD EPYC).", "searches for saddles and their ends with a learned potential, and not DFT (159 atoms): 68 s on one shared H100.", "single points on a second search's paths with the learned potential PET-MAD and D3(BJ) (159 atoms): 160 s on 4 vCPUs (Intel Xeon).", "search for the lowest product with the learned potential PET-MAD and D3(BJ) (159 atoms): 345 s on 16 vCPUs (AMD EPYC).", "first guesses at the step's saddles with the learned potential PET-MAD and D3(BJ) (159 atoms): 632 s on 16 vCPUs (AMD EPYC).", "relaxations with a learned potential, and not DFT (157 atoms): 14 s on one shared H100.", "checks of the proposed structures with the learned potential PET-MAD and D3(BJ) (159 atoms): 47 s on 8 vCPUs (AMD EPYC).", "search for adsorbed complexes with the learned potential PET-MAD and D3(BJ) (159 atoms): 919 s on 16 vCPUs (Intel Xeon).", "single points of a molecule or a capped cluster in HSE06-D3(BJ), ωB97M-V, r²SCAN+rVV10, in a triple-zeta basis, in PySCF, 7 runs (2 to 13 atoms): 10 to 78 s each on 8 vCPUs (AMD EPYC, Intel Xeon).", "CCSD(T) of a molecule or a capped cluster in a triple-zeta basis, with MP2 in a quadruple-zeta one, in PySCF, 4 runs (2 to 11 atoms): 10 to 122 s each on 8 vCPUs (AMD EPYC, Intel Xeon).", "CCSD(T) of a molecule or a capped cluster in a triple-zeta basis, with MP2 in a quadruple-zeta one, in PySCF, 3 runs (13 atoms): 105 to 206 s each on 16 vCPUs (AMD EPYC, Intel Xeon)."]}